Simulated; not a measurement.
{"formula": "La6MoO12", "space_group": "R-3", "property": "point defect", "of": {"defect": "La vacancy"}, "method": {"name": "HSE06 supercell at one k-point, with the atoms held where r²SCAN left them after a search in PBEsol, and corrected for its size", "program": "VASP 6.6.1, with our DFT code for the band gap and the permittivities, and pydefect 0.10.1 for the correction", "known_error": "This sort of defect wasn't checked systematically, but donors' levels deeper than 0.1 eV were 0.3 eV from measured ones on average, and anion vacancies' 0.5 eV."}, "notes": ["Charges from +3 to −3 were calculated, in a supercell of 57 atoms whose images lie 9.9 Å apart. There, at one mean-value k-point, away from Γ, VASP relaxed 67 defect structures with PBEsol, and then, with r²SCAN, the best at each charge that the defect held. A relaxation stops, often at its first step in the second functional, once it is predicted to gain under 4 meV more in the first or 8 meV in the second, and that gain is counted. One that runs out of steps may have up to 50 meV left. The size correction (after Kumagai and Oba) uses a static permittivity of 22 to 36 by axis.", "At a charge of −1 or above, the vacancy's holes can bond the anions around it in many ways. So further starting structures brought those anions together, or moved one towards the empty site. The most promising new structures, if any, were also relaxed in r²SCAN, and count where it finds them clearly lower. A still lower one isn't ruled out.", "Only the nearest neighbours are listed, so longer bonds may be left out.", "The remaining notes are on the crystal's structure and ground state.", "The gap in r²SCAN is typically 20 to 30% too narrow, by our tests."], "caution": "Some of these results are doubtful; see the notes after them.", "values": {"host_band_gap_eV": 3.72, "stable_charges": null, "transition_levels": [{"charges": "+3/+2", "above_valence_band_eV": 0.9, "below_conduction_band_eV": 2.83}, {"charges": "+2/0", "above_valence_band_eV": null, "below_conduction_band_eV": null}, {"charges": "0/-3", "above_valence_band_eV": 1.62, "below_conduction_band_eV": 2.11}]}, "structure": {"cell": {"a": 10.294, "c": 9.939}, "sites": [["La", "18f", 0.0482, 0.2566, 0.6486], ["Mo", "3a", 0, 0, 0], ["O", "18f", 0.0375, 0.2277, 0.4046], ["O", "18f", 0.0403, 0.1754, 0.8939]], "relaxed_in": "r²SCAN", "starting_structure": "a calculated one from the Alexandria database"}, "ground_state": {"method": "r²SCAN", "program": "our DFT code", "energy_above_hull_meV_per_atom": 8, "magnetic_order": "none"}, "notes_on_the_results": {"notes": ["VASP then ran HSE06 on eight of the defect's structures and on the perfect cell, with the atoms held. Those are the states that were stable in r²SCAN or might become so, and the hybrid hasn't tested any other charge. The valence-band top is the perfect cell's highest level, moved by r²SCAN's step from its k-point to the true top, and the gap of 3.7 eV is HSE06's by our DFT code.", "At a charge of +1 it was run only without spin, between two states that have spin. So a lower state there may have been missed, and the level that skips it isn't settled.", "As the Fermi level rises through the gap, the defect's charge seems to go from +3 to +2, then 0, then −3. (+3/+2) lies 0.90 eV above the valence-band top and 2.83 eV below the conduction-band bottom. (+2/0) isn't settled, and came out 1.23 eV above the valence-band top and 2.49 eV below the conduction-band bottom. It takes more than one electron at once, but there the charge +1 lies 0.03 eV higher, so near that a negative U isn't shown. (0/−3) lies 1.62 eV above the valence-band top and 2.11 eV below the conduction-band bottom. It takes more than one electron at once (negative U), and there the charge −1 lies 0.07 eV higher and −2 lies 0.38 eV higher.", "Counting from the valence-band top, the study from r²SCAN's energies, in the same gap, has (+3/+2) at 0.74 eV; (+2/0) at 1.32 eV; (0/−3) at 1.53 eV.", "At a charge of −3, its 7 nearest O (at first 2.33 to 2.76 Å away) move by 0.1 to 0.5 Å outwards. At a charge of 0, with one unpaired electron and 96% of the atoms' spin on two O, one O atom nearby moves 1.0 Å towards the site, and then has 1 O at 1.34 Å, while one other O atom moves 0.6 Å towards the site. At a charge of +2, with one unpaired electron and 95% of the atoms' spin on four O, one O atom nearby moves 1.0 Å, and then has 1 O at 1.41 Å, while 3 other O atoms move 0.6 to 0.8 Å towards the site, and 4 atoms have between them formed 2 O–O bonds of 1.42 Å. At a charge of +3, one O atom nearby moves 1.1 Å towards the site, and then has 1 O at 1.39 Å, while 3 other O atoms move 0.8 to 1.0 Å towards the site, and 4 atoms have between them formed 2 O–O bonds of 1.39 Å.", "At a charge of +2, HSE06 leaves a force of 1.4 eV/Å, net of any in the perfect cell, on an atom, so that state might gain up to some tenths of an eV by relaxing.", "The study in r²SCAN has these doubts, which the hybrid hasn't tested. With the Fermi level at the valence-band top, Mo on La's site and a distant vacancy of Mo together cost 2.4 eV less, so there this vacancy may turn into such a pair.", "In the study in r²SCAN, the last hole at a charge of +3 is bound hardly more deeply, if at all, than one that traps itself in the perfect crystal, which gains 0.69 eV with its self-interaction avoided. So it may belong or pass to the host, and that charge may not be stable. In such a compound of Mo, HSE06's gap may be too wide as well as too narrow, and the levels' depths err with it."]}, "run_times": {"this_property": ["Our DFT code, r²SCAN single point (19 atoms, 54 k-points): 9 s on 4 vCPUs (Intel Xeon 6975P-C).", "Our DFT code, HSE06 single point with band energies (19 atoms, 54 k-points, bands at 2 k-points): 2.5 min on 16 vCPUs (AMD EPYC).", "Our DFT code, r²SCAN single point with band energies (19 atoms, 81 k-points, bands at 4 k-points): 19 s on 4 vCPUs (Intel Xeon Platinum 8488C).", "Our DFT code, r²SCAN DFPT Γ-point phonons, permittivity and Born charges with their ground state (19 atoms, 54 k-points, further k-points of its own for the field's response): 2.0 min on 4 vCPUs (Intel Xeon 6975P-C).", "pydefect, finite-size charge corrections, 88 runs: 1 to 6 s each on 4 vCPUs, summing to 3.8 min.", "Its runs, timed or not, include those on the perfect crystal, and the semilocal search for the defect's structures."]}}